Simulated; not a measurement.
{"formula": "Pd7AgTe2", "space_group": "I4/mmm", "property": "plasma frequency and Fermi velocity", "method": {"name": "r²SCAN", "program": "The DFT code and BoltzTraP2 26.3.1", "known_error": "In our tests on 28 metals, its plasma frequencies missed the measured ones by 13% in the median and were mostly too high, most of all in the magnets Fe and FeSn, at 1.7 and 2.6 times the measured."}, "notes": ["BoltzTraP2 interpolated the bands from 273 irreducible k-points. The sums over the Fermi surface are at 300 K, without spin–orbit coupling. The plasma frequency is Drude's, unscreened. All electrons are taken to have one mean free path λ, which isn't calculated. Correlations that make electrons heavier are left out."], "values": {"plasma_frequency_eV": 4.23, "rms_fermi_velocity_1e5_m_per_s": 4.98, "resistivity_times_mean_free_path_1e-16_ohm_m2": 16.1, "lowest_plasma_frequency_eV": 3.73, "highest_plasma_frequency_eV": 5.1, "resistivity_times_mean_free_path_along_best_axis_1e-16_ohm_m2": 12.7, "resistivity_times_mean_free_path_along_worst_axis_1e-16_ohm_m2": 18.6}, "structure": {"cell": {"a": 4.013, "c": 22.363}, "sites": [["Pd", "2a", 0, 0, 0], ["Pd", "4d", 0, 0.5, 0.25], ["Pd", "8g", 0, 0.5, 0.0888], ["Ag", "2b", 0, 0, 0.5], ["Te", "4e", 0, 0, 0.1662]], "relaxed_in": "r²SCAN", "starting_structure": "a calculated one from the Alexandria database"}, "ground_state": {"method": "r²SCAN", "program": "dft", "energy_above_hull_meV_per_atom": 43, "magnetic_order": "none"}, "notes_on_the_results": {"notes": ["The plasma frequency is 3.73 eV in the ab plane and 5.10 along c, with a root mean square of 4.23. On their own k-mesh, these sums have 0.50 states per eV and atom at the Fermi level.", "The resistivity times λ is 18.6 × 10⁻¹⁶ Ω m² in the ab plane and 12.7 along c, with a harmonic mean of 16.1."]}, "run_times": {"this_property": ["r²SCAN single point with band energies (10 atoms, 256 k-points, bands at 60 k-points): 50 s on 4 vCPUs (AMD EPYC).", "r²SCAN single point with band energies, 4 runs (10 atoms, 256 k-points): from 9 s (bands at 119 k-points) to 20 s (bands at 320 k-points) on 16 vCPUs (AMD EPYC), summing to 63 s.", "BoltzTraP2, band interpolation and Boltzmann transport, 3 runs (10 atoms, 6 bands): from 5 s (60 irreducible k-points) to 6 s (273 irreducible k-points) on 4 vCPUs (Intel Xeon), summing to 17 s.", "Together these used 21 vCPU-minutes."]}}